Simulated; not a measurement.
{"formula": "C14H12Br4", "space_group": "P-1", "property": "relaxed structure and formation energy", "method": {"name": "r²SCAN+rVV10", "program": "dft", "known_error": "On molecular and organic crystals with hydrogen in our tests, none with a Hubbard U, it put 14 formation energies 0.1 eV per atom below their measured enthalpies, and made volumes 5% too small, on average. Its competing phases and elements may have used any of our builds. Put on one zero, their energies agreed within 0.13 meV per atom in nine of ten, but about one magnetic run in fifty ended in another state."}, "notes": ["The hull is built from a list of measured and predicted phases of these elements, in the same method. Most of those were relaxed by a learned potential and then loosely by DFT, which in a few left the potential's cell as it was.", "The formation energy leaves out zero-point energy, which matters with so much hydrogen.", "The cohesive energy is relative to free atoms, and not to free molecules.", "An organic compound can lie far above the hull and still keep, since its bonds change only over high barriers.", "A label such as C1 counts that element's sites, in the structure's order.", "The formation energy is relative to graphite, H₂ molecules and solid Br₂.", "Our list of phases has no other structure of this formula, so none was compared.", "In a crystal of molecules, the gap in r²SCAN+rVV10 was typically 35 to 45% narrower than by G₀W₀ in our tests."], "structure": {"cell": {"a": 6.591, "b": 7.123, "c": 8.695, "alpha": 84.59, "beta": 77.98, "gamma": 64.51}, "sites": [["C", "2i", 0.0172, 0.091, 0.4745], ["C", "2i", 0.0918, 0.7864, 0.6465], ["C", "2i", 0.1579, 0.143, 0.5479], ["C", "2i", 0.2304, 0.8383, 0.7159], ["C", "2i", 0.2639, 0.021, 0.6655], ["C", "2i", 0.3432, 0.7025, 0.841], ["C", "2i", 0.4086, 0.0836, 0.7392], ["H", "2i", 0.0661, 0.6472, 0.6851], ["H", "2i", 0.1843, 0.2816, 0.5089], ["H", "2i", 0.2561, 0.6086, 0.8988], ["H", "2i", 0.3757, 0.7814, 0.9276], ["H", "2i", 0.4422, 0.0447, 0.2274], ["H", "2i", 0.4577, 0.198, 0.6702], ["Br", "2i", 0.2323, 0.2269, 0.9431], ["Br", "2i", 0.3464, 0.51, 0.2517]], "relaxed_in": "r²SCAN+rVV10", "before_relaxation": {"source": "a measured one from the Crystallography Open Database", "space_group": "P-1", "cell": {"a": 6.614, "b": 7.177, "c": 8.776, "alpha": 84.74, "beta": 78.25, "gamma": 64.56}, "sites": [["C", "2i", 0.017, 0.09, 0.4752], ["C", "2i", 0.0922, 0.7877, 0.6455], ["C", "2i", 0.1575, 0.1419, 0.5499], ["C", "2i", 0.2297, 0.8393, 0.7152], ["C", "2i", 0.2621, 0.0223, 0.6655], ["C", "2i", 0.3431, 0.7029, 0.8401], ["C", "2i", 0.4062, 0.0854, 0.7405], ["H", "2i", 0.0699, 0.6672, 0.6791], ["H", "2i", 0.1791, 0.2633, 0.5185], ["H", "2i", 0.2495, 0.6316, 0.8945], ["H", "2i", 0.3563, 0.7876, 0.9173], ["H", "2i", 0.4563, 0.038, 0.2408], ["H", "2i", 0.4559, 0.1799, 0.6704], ["Br", "2i", 0.2321, 0.2252, 0.9406], ["Br", "2i", 0.3501, 0.5039, 0.2502]]}}, "values": {"formation_energy_eV_per_atom": -0.048, "energy_above_hull_meV_per_atom": 108, "cohesive_energy_eV_per_atom": 4.78, "band_gap_eV": 2.51, "gap_is_direct": false, "least_direct_gap_eV": 2.8, "density_g_per_cm3": 2.3, "volume_Å3_per_atom": 12.01, "magnetic_order": "none", "dimensions_of_bonding": 0, "is_polar": false, "nearest_neighbours_Å": {"C–H": 1.08, "C–C": 1.38, "C–Br": 2.0}, "neighbours": {"C1, C4 and C5": "3 C at 1.38 to 1.48 Å", "C2 and C3": "1 H at 1.09 Å and 2 C at 1.38 to 1.41 Å (C–C–C 122°)", "C6 and C7": "2 H at 1.08 to 1.09 Å (110° apart), 1 C at 1.48 Å and 1 Br at 2.00 Å (C–C–Br 110°)", "H1, H2, H3, H4, H5 and H6": "1 C at 1.08 to 1.09 Å", "Br1 and Br2": "1 C at 2.00 Å"}, "lowest_mixture_of_other_formulas": [{"formula": "C", "share_of_atoms": 0.4}, {"formula": "CH4", "space_group": "I-43m", "share_of_atoms": 0.333, "formation_energy_eV_per_atom": -0.258, "structure_is_from": "the Materials Project"}, {"formula": "HBr", "space_group": "Cmc2_1", "share_of_atoms": 0.267, "formation_energy_eV_per_atom": -0.264, "structure_is_from": "the Materials Project"}], "energy_above_that_mixture_meV_per_atom": 108}, "measured": ["Measured at 100 K: a = 6.614 Å, b = 7.177 Å, c = 8.776 Å, α = 84.74°, β = 78.25° and γ = 64.56° (Acta Crystallographica E, 2010; COD 2226442). The relaxed volume is 2.1% smaller. In the measured cell, the relaxed fractional coordinates put every atom but H within 0.05 Å of its measured place, and every H within 0.17 Å. A measured place of H is often rough, above all where it was found with X-rays, which hardly see H and put it too near the atom that it is bonded to.", "Measured: volume 12.28 Å³/atom (100 K, diffraction)."], "notes_on_the_results": {"notes": ["DFT reaches this structure both by itself and after a learned potential has taken the relaxation's first steps. No distortion of lower symmetry was looked for, except any that an order of spins or orbitals brings, so the crystal may be unstable against one.", "The strongest bonds, judged by their lengths, form separate C₁₄H₁₂Br₄ groups, and the shortest contact between those is H–Br at 2.78 Å. Between atoms other than H it is C–C at 3.29 Å.", "No moments survive from a start with parallel spins.", "The band gap is indirect, from the zone-boundary point k = (0, 0.5, 0.5) to the zone-boundary point k = (0.5, 0.5, 0.5). The least direct gap lies at the zone-boundary point k = (0.5, 0, 0.5). Here k is in the reciprocal axes of the conventional cell."]}, "run_times": {"relaxation_and_ground_state": ["The learned potential PET-MAD, first guess at the structure, which DFT may not use (30 atoms): 16 s on 4 vCPUs (AMD EPYC).", "r²SCAN+rVV10 single point, 2 runs (30 atoms, 36 k-points, spin-polarised): 9 s each on 16 vCPUs (AMD EPYC).", "r²SCAN+rVV10 relaxation, 4 runs (30 atoms): from 8 s (18 k-points, 7 steps) to 22 s (36 k-points, 11 steps) on 16 vCPUs (AMD EPYC), summing to 59 s.", "r²SCAN+rVV10 single point with band energies, 2 runs (30 atoms, 40 k-points): 11 s (bands at 132 k-points) and 13 s (bands at 67 k-points) on 16 vCPUs (AMD EPYC).", "Together these used 28 vCPU-minutes."]}}